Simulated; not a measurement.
{"formula": "SrZnAsBr", "space_group": "R-3m", "property": "band gap", "method": {"name": "HSE06, without phonons or spin–orbit coupling, but for the values that name the coupling", "program": "dft", "known_error": "In our tests on 150 semiconductors to which it gave 1 to 4 eV, HSE06 missed the measured gap by 0.3 eV on average, and was up to about 1 eV too narrow in ionic ones."}, "notes": ["In our tests on 16 gaps under 4 eV, HSE06 with the coupling was 0.2 eV narrower than measured on average, and it can be 1 eV narrower in an ionic crystal."], "structure": {"cell": {"a": 4.266, "c": 41.051}, "sites": [["Sr", "6c", 0, 0, 0.0876], ["Zn", "6c", 0, 0, 0.3107], ["As", "6c", 0, 0, 0.3733], ["Br", "6c", 0, 0, 0.2041]], "relaxed_in": "r²SCAN+rVV10", "starting_structure": "a calculated one from the Alexandria database"}, "values": {"band_gap_eV": 1.35, "gap_type": "direct", "valence_top_at": "Γ", "conduction_bottom_at": "Γ", "least_direct_gap_eV": 1.35, "band_gap_with_spin_orbit_eV": 1.26}, "ground_state": {"method": "r²SCAN+rVV10", "program": "dft", "energy_above_hull_meV_per_atom": 44, "band_gap_eV": 0.89, "magnetic_order": "none"}, "notes_on_the_results": {"notes": ["The gap with spin–orbit coupling is HSE06's, less the 0.09 eV that the coupling takes from the gap in r²SCAN on this structure."]}, "run_times": {"this_property": ["HSE06 single point with band energies (8 atoms, 100 k-points, bands at 1 k-point): 37 s on 16 vCPUs (Intel Xeon).", "r²SCAN single point, 2 runs (8 atoms): 7 s (49 k-points) and 9 s (196 k-points) on 4 vCPUs (Intel Xeon).", "r²SCAN single point with band energies, 2 runs (8 atoms, 121 k-points): 8 s (bands at 13 k-points) and 19 s (bands at 88 k-points) on 4 vCPUs (Intel Xeon).", "r²SCAN+SOC single point with band energies (8 atoms, 100 k-points, with a search for the band edges over many further k-points): 12 s on 16 vCPUs (Intel Xeon).", "Together these used 16 vCPU-minutes.", "Of these, the runs added for a study of the band edges with spin–orbit coupling (methods run: r²SCAN, r²SCAN+SOC) used 6.1 vCPU-minutes.", "A calculation may also rest on runs that weren't added for it."]}}